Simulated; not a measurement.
{"formula": "TmCoGe", "space_group": "Pnma", "property": "relaxed structure and formation energy", "method": {"name": "r²SCAN", "program": "our DFT code", "known_error": "On magnetic metals in our tests, it missed measured formation enthalpies by 0.08 eV per atom and volumes by 2% on average. Its competing phases and elements may have used one too. Put on one zero, their energies agreed within 0.13 meV per atom in nine of ten, but about one magnetic run in fifty ended in another state."}, "notes": ["A learned potential took the relaxation's first steps, and DFT finished it. No distortion of lower symmetry was looked for, except any that an order of spins or orbitals brings, so the crystal may be unstable against one.", "The hull is built from a list of measured and predicted phases of these elements, in the same method. Most of those were relaxed by a learned potential and then loosely by DFT, which in a few left the potential's cell as it was.", "The states at the Fermi level are averaged over about 0.1 eV.", "The formation energy is relative to hcp Tm (taken without spin, though weak 5d moments would lower it by about 25 meV per atom), ferromagnetic fcc Co (lower in r²SCAN than its usual form) and diamond Ge.", "Tm is calculated as trivalent, with its 4f electrons held in the core, so their moment and levels are left out. Its PAW file is pslibrary's, regenerated with an added f projector that was set by agreement with VASP.", "Holding 4f in the core leaves false steps in formation energy from one lanthanide to the next. The energy above the hull mostly cancels these steps. r²SCAN puts the magnetic metals Cr, Fe and Co too low in energy beside many of their compounds, so one that has been made can seem unstable, most of all where that element is among its competing phases. In our tests, the formation energies of CoSb, Co₂P, Zr₂Co, HfCo₂, FeGe, FeSi and Cr₃Si lay about 0.1 to 0.2 eV per atom above measured ones, but those of Pt's alloys with Cr or Fe (CrPt₃, FePt, FePt₃ and Fe₃Pt) lay about as far below. A frozen 4f shell overstates the lanthanides' contraction. In our r²SCAN tests against measured cells, insulators' volumes were typically 2% too large with Pr or Nd and 1 to 2% too small with Dy to Tm, against 0.5% too large with Y, La or Lu.", "r²SCAN can give a metal moments that are too large, or that the real one lacks, and can choose the wrong order."], "caution": "Some of these results are doubtful; see the notes after them.", "structure": {"cell": {"a": 6.828, "b": 4.19, "c": 7.123}, "sites": [["Tm", "4c", 0.013, 0.25, 0.2025], ["Co", "4c", 0.3447, 0.25, 0.9374], ["Ge", "4c", 0.2063, 0.25, 0.6029]], "relaxed_in": "r²SCAN", "before_relaxation": {"source": "a calculated one from the Materials Project", "space_group": "Pnma", "cell": {"a": 6.771, "b": 4.179, "c": 7.048}, "sites": [["Tm", "4c", 0.0123, 0.25, 0.1984], ["Co", "4c", 0.3457, 0.25, 0.9361], ["Ge", "4c", 0.2043, 0.25, 0.6025]]}}, "values": {"formation_energy_eV_per_atom": -0.675, "energy_above_hull_meV_per_atom": 0, "band_gap_eV": 0.0, "states_at_fermi_level_per_eV_per_atom": 0.38, "unenhanced_sommerfeld_coefficient_mJ_per_K2_per_mol_of_atoms": 0.89, "density_g_per_cm3": 9.79, "volume_Å3_per_atom": 16.98, "magnetic_order_without_4f_moments": "antiferromagnetic", "kind_of_order_is_decided_in_this_method": true, "net_moment_without_4f_moments_μB_per_formula_unit": 0.0, "dimensions_of_bonding": 3, "is_polar": false, "nearest_neighbours_Å": {"Co–Ge": 2.43, "Tm–Co": 2.81}, "neighbours": {"Tm": "6 Co (4 at 2.81 to 2.95 and 2 at 3.37 Å), 6 Ge at 2.92 to 3.14 Å and 4 Tm (2 at 3.48 and 2 at 3.57 Å)", "Co": "4 Ge (2 at 2.43, 1 at 2.49 and 1 at 2.56 Å), 6 Tm (4 at 2.81 to 2.95 and 2 at 3.37 Å) and 2 Co at 3.11 Å", "Ge": "4 Co (2 at 2.43, 1 at 2.49 and 1 at 2.56 Å) and 6 Tm at 2.92 to 3.14 Å"}, "shortest_distances_of_other_pairs_Å": {"Ge–Ge": 3.8}, "lowest_mixture_of_other_formulas": [{"formula": "Tm3Co2Ge3", "space_group": "Cmcm", "share_of_atoms": 0.889, "formation_energy_eV_per_atom": -0.753, "structure_is_by_analogy": true}, {"formula": "Co", "share_of_atoms": 0.111}], "energy_above_that_mixture_meV_per_atom": -5}, "notes_on_the_results": {"notes": ["Another structure of this formula, one built by analogy with a form of CeCoGe, in space group P4/nmm, lies 5 meV per atom above the crystal, which counts as a tie, and its volume is about 5% larger.", "The relaxed crystal is itself among the listed phases, one from the Materials Project, and the Materials Project or the COD lists a sample in its space group.", "In its magnetic order, a distortion strains the crystal by up to 0.4% and shifts atoms by up to 0.01 Å, which is averaged out in the structure that is given."]}, "run_times": {"relaxation_and_ground_state": ["The learned potential PET-OMat, first guess at the structure, which DFT may not use (12 atoms): 11 s on 4 vCPUs (AMD EPYC).", "Our DFT code, r²SCAN single point, 4 runs (12 atoms): from 20 s (224 k-points, light settings) to 2.0 min (450 k-points, spin-polarised) on 4 vCPUs, summing to 3.0 min.", "Our DFT code, r²SCAN single point, 22 runs (spin-polarised): from 11 s (12 atoms, 224 k-points, light settings) to 2.3 min (24 atoms, 256 k-points) on 16 vCPUs (AMD EPYC), summing to 12 min.", "Our DFT code, r²SCAN relaxation (12 atoms, 180 k-points, spin-polarised, 6 steps): 89 s on 4 vCPUs (Intel Xeon 6975P-C).", "Our DFT code, r²SCAN relaxation, 5 runs (spin-polarised): from 31 s (12 atoms, 180 k-points, 5 steps) to 66 s (24 atoms, 96 k-points, 6 steps) on 16 vCPUs (AMD EPYC), summing to 3.7 min.", "Our DFT code, r²SCAN single point (12 atoms, 224 k-points, spin-polarised, light settings): 6.7 min on 16 vCPUs (AMD EPYC).", "Our DFT code, r²SCAN single point with band energies (24 atoms, 256 k-points, bands at 171 k-points, spin-polarised): 2.4 min on 16 vCPUs (AMD EPYC).", "Together these used 7.0 vCPU-hours."]}}